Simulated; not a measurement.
{"material": "amorphous SiO₂/largely crystalline HfO₂ with an oxide layer of 50% Na and 50% Zr", "family": "dipole layers between amorphous silica and largely crystalline hafnia", "design": {"dopant": "Zr", "codopant": "Na", "share": 50}, "added_cations_1e14_per_cm2": {"Na": 3.63, "Zr": 3.63}, "method": "Learned potentials made this structure. NEP89 quenched the two films, and PET-MAD relaxed them, and then, with every mass set to 25 u, melted the middle of the stack at 5000 K, held it at 3200 K for 4.5 ps, cooled it to 1400 K in 9 ps and then to 100 K, and relaxed it. r²SCAN at 500 eV (PAW, Γ point, dipole correction) then relaxed it for up to 12 steps, towards 0.12 eV/Å. Atoms tagged 0 stayed where the potentials put them, and those tagged 2 moved as one body. The undoped stacks' and crystalline oxides' values were calculated beforehand in the DFT code, with the same PAW files. A threshold shift is the vacuum step of a blank, which is the same stack with a layer of HfO₂, less this stack's.", "check_against_measurements": "This method missed its check: for six elements, differences between mean shifts were 0.32 V off, where 0.25 was allowed and predicting no change gives 0.44. That supports a large change's direction, and not its size. The other quantities are unchecked. No measured shift was compared for Na. No measured shift was compared for Zr.", "limits": "There is no silicon channel, gate metal or fixed charge, and the layer was put at the interface by hand. The potentials have no explicit long-range electrostatics. PET-MAD's energies favour large dipoles more than r²SCAN's do, so it probably exaggerates differences between layers. The slab's free faces can set its gap. The melt's height is fixed by an assumed volume for each oxide, which the added thickness mostly repeats.", "note": "This is one small glass. Its step scatters from glass to glass by 0.6 to 1.2 V, depending on the layer, so only the mean of many is a prediction. A state's shares are as the DFT code divides it among the atoms, and another division would give other shares.", "zero_of_the_shifts": "The blank only adds HfO₂ to HfO₂, which should shift nothing, yet its vacuum step lies 0.26 ± 0.05 V from that of the stack with no layer, for an unknown cause. So the zero of these shifts is unsure by about that much, and those from the blank were mostly more negative than the measured ones.", "threshold_shift_of_all_cells_V": {"mean": -0.966, "standard_error": 0.083, "cells": 127, "mean_from_the_stack_with_no_layer": -0.701}, "r2SCAN": {"vacuum_step_hafnia_less_silica_eV": 0.553, "slab_gap_eV": 3.373, "highest_filled_state_shares": {"O": 0.95, "Si": 0.0, "Hf": 0.05, "Na": 0.0, "Zr": 0.0}, "lowest_empty_state_shares": {"O": 0.43, "Si": 0.01, "Hf": 0.45, "Na": 0.04, "Zr": 0.07}, "threshold_shift_V": -2.213, "largest_force_left_eV_per_angstrom": 0.082, "dopants": {"Na": {"effective_coordination_number": 3.37, "oxygen_bond_angstrom": 2.326, "share_of_its_oxygens_on_Si": 0.69, "share_of_its_oxygens_on_Hf": 0.23}, "Zr": {"effective_coordination_number": 5.04, "oxygen_bond_angstrom": 2.061, "share_of_its_oxygens_on_Si": 0.22, "share_of_its_oxygens_on_Hf": 0.72}}, "Si_O_Si_bridges": 44, "oxygens_on_one_Si": 8, "O_O_bonds": 0}, "structure_from_the_learned_potentials": {"cell_angstrom": [10.5, 10.5, 29.0], "elements": "O O O O O O Si O O O O Si O Si O O O O O O Si Si O O O Si O O Si Si O O Si O O O Si Si O O O Si O Si O Si O O O O O Si Si Si O O Si Si O Si O Si O Si O O O Si O O O Si O Hf Hf O O Hf O Hf Hf O O Hf O O Hf O O O O O Hf Hf Hf O O O O O O Hf O Hf O O O Hf O Hf O Hf Hf Hf O O Hf O O O O O O Hf O O O O O O O O Hf O O O Hf Hf O O Hf Hf O O Na O Na Zr Zr O Na O Zr O O O Zr O O O O Na", "tags": "011100101001001010101011100101000010110010110100011001110010010011011101122211221122222221111111222122221222111221111121211112221121122121222111111111111111111111", "positions_angstrom": [[5.513, 0.102, 5.668], [9.693, 0.684, 9.976], [0.026, 6.417, 12.238], [6.376, 6.965, 10.246], [1.048, 9.253, 6.432], [4.401, 6.578, 8.556], [4.311, 3.293, 9.822], [0.268, 1.223, 5.627], [7.222, 4.06, 11.701], [9.171, 1.807, 7.613], [7.974, 6.078, 5.499], [6.575, 1.001, 14.556], [6.774, 4.021, 6.477], [9.333, 6.546, 8.24], [8.241, 10.409, 11.991], [2.059, 8.61, 8.745], [9.847, 8.682, 10.798], [5.366, 3.629, 8.559], [9.29, 6.382, 9.839], [2.837, 3.448, 9.118], [5.165, 7.659, 9.442], [8.251, 4.642, 6.277], [4.666, 4.291, 11.052], [8.151, 7.147, 12.135], [7.496, 10.317, 15.164], [6.03, 10.327, 8.682], [4.247, 4.987, 6.514], [6.338, 0.117, 10.252], [10.263, 1.562, 8.766], [2.583, 8.752, 10.272], [8.074, 7.434, 7.686], [4.642, 2.486, 6.26], [9.298, 1.867, 5.993], [9.106, 3.44, 5.555], [0.259, 0.12, 12.363], [2.879, 0.58, 6.167], [6.644, 10.276, 11.835], [1.601, 6.142, 11.842], [4.71, 0.629, 8.141], [7.489, 8.835, 5.572], [6.142, 8.772, 12.189], [4.408, 0.924, 6.551], [1.928, 7.627, 11.2], [2.867, 1.231, 11.353], [7.22, 0.104, 7.628], [5.818, 4.499, 12.268], [5.75, 8.758, 8.445], [9.016, 5.047, 7.667], [2.831, 7.26, 6.611], [1.734, 2.434, 11.218], [2.426, 10.307, 10.699], [1.318, 0.357, 6.547], [1.547, 7.996, 7.338], [1.509, 3.557, 10.052], [2.532, 5.624, 12.976], [1.412, 5.051, 10.599], [7.268, 7.373, 6.252], [4.265, 6.544, 6.934], [5.726, 6.16, 12.604], [5.257, 3.793, 6.946], [1.049, 0.831, 8.084], [6.59, 7.264, 11.845], [5.643, 7.14, 6.292], [7.098, 10.354, 6.017], [4.186, 1.83, 10.577], [4.164, 8.431, 10.414], [0.276, 7.023, 7.62], [9.666, 10.217, 11.275], [5.386, 3.921, 13.721], [0.176, 3.06, 9.276], [8.124, 0.929, 5.355], [9.496, 7.167, 11.272], [2.865, 8.97, 17.381], [0.39, 1.898, 23.214], [0.391, 7.152, 23.213], [5.644, 3.051, 23.636], [0.9, 6.665, 15.499], [8.87, 9.629, 16.408], [9.145, 8.302, 23.637], [9.142, 9.737, 22.109], [4.15, 9.938, 16.133], [8.044, 5.139, 17.073], [2.136, 8.3, 23.639], [7.39, 7.154, 23.218], [7.39, 0.648, 21.628], [3.89, 0.648, 21.626], [2.141, 4.486, 22.116], [5.641, 8.302, 23.645], [9.141, 5.86, 23.586], [5.669, 4.397, 19.924], [9.096, 4.51, 19.855], [2.002, 9.36, 19.995], [9.665, 5.738, 15.871], [6.749, 7.163, 16.747], [7.419, 8.174, 19.651], [9.21, 9.824, 19.929], [7.394, 3.374, 21.821], [3.891, 5.899, 21.631], [0.394, 5.891, 21.633], [2.187, 4.58, 20.042], [0.392, 3.365, 21.824], [3.89, 7.15, 23.217], [5.638, 0.61, 23.583], [2.14, 9.735, 22.108], [0.05, 9.633, 15.161], [0.391, 8.615, 21.814], [2.144, 5.858, 23.587], [5.642, 4.491, 22.112], [5.354, 8.472, 16.068], [3.827, 9.139, 19.243], [8.596, 7.528, 15.9], [5.64, 9.739, 22.113], [9.145, 4.489, 22.115], [7.343, 4.192, 18.805], [5.807, 5.833, 15.66], [2.618, 1.744, 16.448], [4.426, 2.29, 17.285], [0.893, 6.534, 18.559], [2.139, 3.047, 23.644], [6.627, 6.598, 18.675], [3.891, 3.373, 21.827], [9.126, 7.276, 19.97], [0.54, 2.473, 18.885], [3.942, 5.318, 19.424], [7.911, 2.297, 19.052], [9.14, 0.608, 23.581], [3.892, 8.622, 21.828], [0.39, 0.641, 21.629], [10.486, 8.854, 17.638], [4.438, 0.392, 18.023], [7.39, 5.9, 21.633], [9.689, 0.891, 17.322], [1.318, 8.409, 16.19], [9.141, 3.05, 23.641], [5.639, 5.86, 23.586], [5.69, 9.269, 20.025], [7.391, 1.904, 23.21], [0.278, 8.173, 19.522], [7.39, 8.622, 21.826], [2.14, 0.605, 23.58], [3.89, 1.9, 23.212], [9.485, 1.257, 19.33], [6.208, 3.274, 17.118], [0.211, 4.252, 16.981], [8.865, 3.12, 12.966], [7.451, 2.328, 14.599], [7.481, 4.586, 9.614], [1.281, 0.407, 13.995], [0.705, 2.289, 16.768], [3.686, 3.969, 17.953], [4.15, 6.479, 14.259], [0.448, 2.007, 14.778], [6.854, 4.157, 15.32], [2.617, 9.483, 14.865], [2.94, 1.108, 12.958], [7.553, 8.964, 17.807], [0.431, 4.678, 19.101], [3.92, 7.2, 18.973], [8.662, 4.789, 14.531], [6.038, 0.693, 13.016], [5.186, 1.153, 15.485], [3.097, 3.504, 13.367]]}, "structure_after_r2SCAN": {"cell_angstrom": [10.5, 10.5, 29.0], "elements": "O O O O O O Si O O O O Si O Si O O O O O O Si Si O O O Si O O Si Si O O Si O O O Si Si O O O Si O Si O Si O O O O O Si Si Si O O Si Si O Si O Si O Si O O O Si O O O Si O Hf Hf O O Hf O Hf Hf O O Hf O O Hf O O O O O Hf Hf Hf O O O O O O Hf O Hf O O O Hf O Hf O Hf Hf Hf O O Hf O O O O O O Hf O O O O O O O O Hf O O O Hf Hf O O Hf Hf O O Na O Na Zr Zr O Na O Zr O O O Zr O O O O Na", "tags": "011100101001001010101011100101000010110010110100011001110010010011011101122211221122222221111111222122221222111221111121211112221121122121222111111111111111111111", "positions_angstrom": [[5.513, 0.102, 5.668], [9.658, 0.686, 9.954], [0.014, 6.43, 12.213], [6.374, 6.97, 10.246], [1.048, 9.253, 6.432], [4.401, 6.578, 8.556], [4.304, 3.301, 9.825], [0.268, 1.223, 5.627], [7.17, 3.996, 11.691], [9.171, 1.807, 7.613], [7.974, 6.078, 5.499], [6.283, 0.928, 14.504], [6.774, 4.021, 6.477], [9.333, 6.546, 8.24], [8.189, 10.501, 12.0], [2.059, 8.61, 8.745], [9.756, 8.709, 10.817], [5.366, 3.629, 8.559], [9.287, 6.393, 9.834], [2.837, 3.448, 9.118], [5.164, 7.658, 9.447], [8.251, 4.642, 6.277], [4.632, 4.352, 11.0], [8.136, 7.108, 12.152], [7.15, 10.173, 15.022], [6.03, 10.327, 8.682], [4.247, 4.987, 6.514], [6.328, 0.125, 10.235], [10.263, 1.562, 8.766], [2.58, 8.777, 10.273], [8.074, 7.434, 7.686], [4.642, 2.486, 6.26], [9.298, 1.867, 5.993], [9.106, 3.44, 5.555], [0.236, 0.16, 12.328], [2.879, 0.58, 6.167], [6.599, 10.286, 11.824], [1.576, 6.162, 11.798], [4.71, 0.629, 8.141], [7.489, 8.835, 5.572], [6.155, 8.765, 12.175], [4.408, 0.924, 6.551], [1.893, 7.654, 11.173], [2.832, 1.258, 11.393], [7.22, 0.104, 7.628], [5.768, 4.48, 12.228], [5.75, 8.758, 8.445], [9.016, 5.047, 7.667], [2.831, 7.26, 6.611], [1.704, 2.456, 11.199], [2.436, 10.329, 10.704], [1.318, 0.357, 6.547], [1.547, 7.996, 7.338], [1.503, 3.571, 10.037], [2.52, 5.654, 12.922], [1.381, 5.076, 10.548], [7.268, 7.373, 6.252], [4.265, 6.544, 6.934], [5.71, 6.138, 12.599], [5.257, 3.793, 6.946], [1.049, 0.831, 8.084], [6.581, 7.244, 11.848], [5.643, 7.14, 6.292], [7.098, 10.354, 6.017], [4.164, 1.858, 10.617], [4.156, 8.434, 10.41], [0.276, 7.023, 7.62], [9.613, 10.254, 11.286], [5.26, 3.839, 13.618], [0.169, 3.069, 9.253], [8.124, 0.929, 5.355], [9.466, 7.179, 11.276], [2.504, 8.861, 17.233], [-0.157, 1.786, 23.075], [-0.157, 7.041, 23.073], [5.096, 2.939, 23.496], [0.543, 6.601, 15.386], [8.522, 9.54, 16.3], [8.597, 8.19, 23.498], [8.594, 9.626, 21.969], [3.81, 9.832, 16.017], [7.67, 5.055, 17.045], [1.588, 8.188, 23.499], [6.843, 7.042, 23.078], [6.843, 0.536, 21.488], [3.342, 0.536, 21.486], [1.593, 4.375, 21.976], [5.094, 8.19, 23.505], [8.594, 5.748, 23.446], [5.132, 4.305, 19.78], [8.572, 4.408, 19.771], [1.458, 9.243, 19.85], [9.349, 5.68, 15.888], [6.385, 7.092, 16.616], [6.911, 8.137, 19.504], [8.7, 9.712, 19.778], [6.847, 3.263, 21.681], [3.343, 5.788, 21.491], [-0.154, 5.779, 21.493], [1.664, 4.475, 19.91], [-0.155, 3.253, 21.684], [3.343, 7.038, 23.077], [5.09, 0.498, 23.443], [1.592, 9.623, 21.968], [-0.234, 9.686, 15.079], [-0.157, 8.503, 21.675], [1.596, 5.746, 23.447], [5.095, 4.379, 21.972], [4.985, 8.352, 15.857], [3.297, 9.019, 19.141], [8.255, 7.455, 15.807], [5.093, 9.627, 21.974], [8.597, 4.377, 21.975], [6.84, 4.102, 18.72], [5.469, 5.728, 15.558], [2.197, 1.494, 16.157], [3.988, 2.173, 17.134], [0.261, 6.374, 18.381], [1.591, 2.935, 23.504], [6.11, 6.562, 18.523], [3.344, 3.261, 21.687], [8.579, 7.179, 19.825], [0.069, 2.353, 18.794], [3.402, 5.183, 19.272], [7.454, 2.208, 18.933], [8.592, 0.496, 23.442], [3.344, 8.51, 21.688], [-0.157, 0.529, 21.49], [10.124, 8.76, 17.501], [3.988, 0.32, 17.909], [6.842, 5.789, 21.494], [9.246, 0.798, 17.243], [0.962, 8.356, 16.032], [8.594, 2.938, 23.501], [5.091, 5.748, 23.446], [5.158, 9.169, 19.88], [6.844, 1.792, 23.071], [-0.254, 8.038, 19.395], [6.842, 8.51, 21.687], [1.592, 0.494, 23.44], [3.342, 1.788, 23.072], [9.009, 1.163, 19.26], [5.741, 3.213, 17.051], [-0.182, 4.101, 16.894], [8.731, 2.96, 13.141], [7.185, 2.225, 14.678], [7.729, 4.321, 9.647], [1.121, 0.494, 14.048], [0.289, 2.154, 16.695], [3.12, 3.783, 17.797], [4.03, 6.72, 14.142], [0.008, 2.013, 14.703], [6.574, 4.082, 15.302], [2.324, 9.38, 14.722], [2.821, 1.158, 12.998], [7.133, 8.908, 17.652], [-0.098, 4.526, 19.012], [3.337, 7.074, 18.889], [8.375, 4.737, 14.529], [5.865, 0.709, 12.913], [4.866, 1.05, 15.382], [2.998, 3.564, 13.438]]}, "run_times": ["melt and quench of 2 cells with the learned potential PET-MAD, 64 runs (162 atoms): 2,088 to 6,656 s each on 4 vCPUs (AMD EPYC, Intel Xeon).", "r²SCAN relaxation, 127 runs (162 atoms): 109 to 982 s each on 16 vCPUs (AMD EPYC, Intel Xeon).", "HSE06 single point, 4 runs (162 atoms): 477 to 1,001 s each on 16 vCPUs (AMD EPYC, Intel Xeon)."]}